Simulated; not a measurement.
{"formula": "BaMg2IrIn", "space_group": "P4/mmm", "property": "orbital make-up of the electronic states", "method": {"name": "r²SCAN, with Löwdin's projections of the states", "program": "our DFT code", "known_error": "In our tests on 61 crystals, our DFT code and VASP agreed within 0.05 eV on a centre and 1 point on a share nine times in ten, but another choice of orbitals often changes a share by 10 to 60% of itself, and typically moves a centre by 0.1 eV, or by 0.3 for an early metal's d and 0.7 for a metal's p."}, "notes": ["Our DFT code projects the states on free atoms' orbitals, made orthogonal by Löwdin's method, and our own script averages over energy, so counts and shares are approximate.", "A shell's centre is the mean energy of the middle 80% of its filled states, over all its element's atoms, and its marks are the means around their 10% and 90% points. Its count includes its share of the bonds, so a formally empty shell has one too.", "Energies are from the Fermi level, and states are counted down to −12 eV, or −17 for Ba 5p, In 5s and In 5p. A shell may have gaps between its marks, so its centre is a mean and needn't be a level. Weight in a distant band can pull a mark far out, and the centre too.", "Densities of states are of both spins, and are converged to about 5%, except beside narrow peaks and in dips. Those at the Fermi level are averaged over about 0.1 eV, so beside a steep edge they take in its tail.", "The rest of the states lies in shells that aren't named, such as most elements' outer s, or in no orbital, as between the atoms. Most metals' empty p shells aren't projected on, so their neighbours' counts and shares take in part of that weight.", "The empty d shell of Ba is projected on for the shares, and not for the counts.", "The d shell of Ba is wide enough to take in part of the neighbours' states, so its weight at the Fermi level can be too high.", "These states are calculated without spin–orbit coupling, which would split Ba 5p, In 5p and Ir 5d."], "caution": "The crystal's structure or ground state is in some doubt; see the notes after the results.", "values": {"filled_shells": {"Ba 5p": {"electrons_per_atom": 6.0, "centre_eV": -14.42, "lower_mark_eV": -14.6, "upper_mark_eV": -14.3}, "Ir 5d": {"electrons_per_atom": 8.6, "centre_eV": -2.55, "lower_mark_eV": -3.3, "upper_mark_eV": -1.8}, "In 5s": {"electrons_per_atom": 1.5, "centre_eV": -5.66, "lower_mark_eV": -7.0, "upper_mark_eV": -3.1}, "In 5p": {"electrons_per_atom": 2.9, "centre_eV": -2.2, "lower_mark_eV": -4.8, "upper_mark_eV": -0.5}}, "states_at_the_fermi_level_per_eV_per_atom": 0.46, "mean_states_per_eV_per_atom_in_ranges_from_the_fermi_level": {"−1.5 to 0 eV": 0.38, "−0.3 to 0 eV": 0.36, "0 to 0.3 eV": 0.5, "0 to 1.5 eV": 0.45}, "shares_at_the_fermi_level_percent": {"Ba 5d": 48, "Ir 5d": 18, "In 5p": 15, "the rest": 19}, "states_at_the_fermi_level_per_eV_per_atom_of_its_element": {"Ba 5d": 1.1, "Ir 5d": 0.4, "In 5s": 0.006, "In 5p": 0.34}}, "structure": {"cell": {"a": 5.124, "c": 5.176}, "sites": [["Ba", "1a", 0, 0, 0], ["Mg", "2e", 0, 0.5, 0.5], ["Ir", "1d", 0.5, 0.5, 0.5], ["In", "1c", 0.5, 0.5, 0]], "relaxed_in": "r²SCAN", "starting_structure": "a calculated one from the Alexandria database"}, "ground_state": {"method": "r²SCAN", "program": "our DFT code", "energy_above_hull_meV_per_atom": 50, "magnetic_order": "ferromagnetic"}, "notes_on_the_results": {"notes": ["Within 1.5 eV of the Fermi level the density of states, per eV and atom and averaged over about 0.1 eV, is highest (0.61) at +0.40 eV. Within 1.5 eV of the Fermi level it is lowest (0.24) at +0.85 eV.", "The remaining notes are on the crystal's structure and ground state.", "DFT often gives a metal weak moments that the real one lacks, so this one's may not be real."]}, "run_times": {"this_property": ["Our DFT code, r²SCAN single point with density of states, 2 runs (5 atoms, 7×7×7 k-mesh, 13×13×13 k-mesh for the density of states, spin-polarised): 22 to 27 s each on 16 vCPUs (Intel Xeon).", "Of these, the runs added for the analysis of the shells (methods run: r²SCAN) used 5.9 vCPU-minutes.", "Of these, the runs added for the analysis of the Fermi level (methods run: r²SCAN) used 7.2 vCPU-minutes.", "A calculation may also rest on runs that weren't added for it."]}}